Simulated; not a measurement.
{"formula": "Sr2ZnMoO6", "space_group": "C2/m", "property": "band gap", "method": {"name": "HSE06, without phonons or spin–orbit coupling, but for the values that name the coupling", "program": "dft", "known_error": "In our tests on 25 oxides of early transition metals to which it gave 2 to 4 eV, HSE06 missed the measured gap, mostly an edge of absorption, by 0.4 eV on average, and was usually too wide."}, "notes": ["Coordinates of k are in the reciprocal axes of the conventional cell."], "values": {"band_gap_eV": 3.62, "gap_type": "indirect", "valence_top_at": "zone-boundary point k = (1, 0, −0.5)", "conduction_bottom_at": "zone-boundary point k = (1, 0, 0)", "least_direct_gap_eV": 3.77, "least_direct_gap_at": "zone-boundary point k = (1, 0, 0)", "band_gap_with_spin_orbit_eV": 3.6}, "measured": ["Measured on Sr2ZnMoO6 (I4/m): band gap 2.7 eV (powder, diffuse reflectance)."], "structure": {"cell": {"a": 9.682, "b": 5.588, "c": 5.64, "beta": 125.5}, "sites": [["Sr", "4i", 0.2504, 0, 0.747], ["Zn", "2a", 0, 0, 0], ["Mo", "2d", 0, 0.5, 0.5], ["O", "4i", 0.2608, 0, 0.204], ["O", "8j", 0.0299, 0.2591, 0.2917]], "relaxed_in": "r²SCAN", "starting_structure": "a calculated one from the Alexandria database"}, "ground_state": {"method": "r²SCAN", "program": "dft", "energy_above_hull_meV_per_atom": 3, "band_gap_eV": 2.49, "magnetic_order": "none"}, "notes_on_the_results": {"notes": ["The gap with spin–orbit coupling is HSE06's, less the 0.02 eV that the coupling takes from the gap in r²SCAN on this structure."]}, "run_times": {"this_property": ["HSE06 single point with band energies (10 atoms, 4×4×4 k-mesh, bands at 3 k-points): 16 s on 16 vCPUs (Intel Xeon).", "r²SCAN+SOC single point with band energies (10 atoms, 4×4×4 k-mesh, with a search for the band edges over many further k-points): 12 s on 16 vCPUs (Intel Xeon).", "Together these used 7.5 vCPU-minutes.", "Of these, the runs added for a study of the band edges with spin–orbit coupling (methods run: r²SCAN+SOC) used 3.2 vCPU-minutes.", "A calculation may also rest on runs that weren't added for it."]}}